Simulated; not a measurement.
{"formula": "Y2Ru3Si5", "space_group": "Ibam", "property": "optical response and colour of a metal", "method": {"name": "r²SCAN", "program": "dft", "known_error": "In our tests on 21 metals, its reflectance near 633 nm missed the measured one by 4 percentage points in the median, but by 19 to 28 in copper, TiN and AuAl₂, and in an earlier test by 38 in VN."}, "notes": ["The spectrum is that of independent particles, without local fields or spin–orbit coupling. The free electrons' damping isn't calculated, but taken as 0.1 eV. The transitions between bands are smeared by 0.1 eV, and their lifetimes, which would smooth peaks and dips, are left out.", "A reflectance is a flat surface's at normal incidence, and the colour is that of its mirror reflection in daylight. They and ε are means over polarisations. The film is free-standing and has that mean ε, and the sunlight is AM1.5G. The sphere is far smaller than the wavelength, and a value for a range is a mean over photon energy.", "The lowest plasmon is taken as the first energy at which ε₁ rises through zero with an ε₂ under 2, or under 5 if that zero is sharp. The strongest peak of energy loss can lie far higher. Over 8 eV ε₁ often grazes zero, so the plasmon can be many eV wide, and another zero could have counted. Its energy hasn't been tested against measurement."], "structure": {"cell": {"a": 9.598, "b": 12.096, "c": 5.585}, "sites": [["Y", "8j", 0.2322, 0.3651, 0], ["Ru", "4a", 0, 0, 0.25], ["Ru", "8j", 0.0933, 0.6456, 0], ["Si", "4b", 0.5, 0, 0.25], ["Si", "8g", 0, 0.2085, 0.25], ["Si", "8j", 0.1675, 0.0963, 0]], "relaxed_in": "r²SCAN", "starting_structure": "a guess, made by putting other elements into another crystal's structure, and relaxing or resizing it with learned potentials"}, "values": {"unscreened_plasma_energy_of_free_electrons_eV": 1.68, "least_unscreened_plasma_energy_over_polarisations_eV": 1.11, "polarisation_of_plasmon_and_onset": "along c", "lowest_plasmon_eV": 18.78, "interband_onset_eV": null, "reflectance_percent": {"450 nm": 43, "550 nm": 43, "633 nm": 44, "650 nm": 45}, "permittivity_at_633_nm": {"ε1": 8.6, "ε2": 15}, "interband_ε2": {"0.5 eV": 33, "0.75 eV": 32, "1 eV": 25, "1.25 eV": 19, "1.5 eV": 18, "2 eV": 15, "3 eV": 13, "5 eV": 12}, "colour_CIELAB": {"L*": 72, "a*": 0, "b*": 1, "C*": 1}, "sunlight_absorbed_by_an_opaque_piece_percent": 52, "daylight_through_a_10_nm_film_percent": 28, "width_of_hyperbolic_range_eV": 0.0, "absorption_of_a_small_sphere_in_water_um2_per_um3": {"400 to 700 nm": 12, "700 to 1350 nm": 5.0}, "mean_interband_ε2_from_800_to_2500_nm": 24}, "ground_state": {"method": "r²SCAN", "program": "dft", "energy_above_hull_meV_per_atom": 8, "magnetic_order": "none"}, "notes_on_the_results": {"notes": ["The free electrons' plasma energy is 1.68 eV (1.6 along a, 1.1 along b and 2.2 along c). The plasmon is given for light polarised along c, where the crystal conducts best. That polarisation's ε₁ first rises through zero at 0.53 eV, but with an ε₂ of 37 that is too damped to count as a plasmon. The lowest zero that is sharp, or has little loss, is the plasmon at 18.78 eV.", "For light polarised along c, the ε₂ of the transitions between bands is already over 1 at 0.3 eV, the lowest energy that is looked at, so no onset is given. A clear window, in which it stays under 1 just above the plasmon, is looked for only where the plasmon lies under 5 eV.", "At 633 nm, depending on the polarisation, it reflects 40% along a, 49% along b and 43% along c, a contrast of 8 points by the unrounded values.", "The absorption of a small sphere of it in water has no strong, clear peak between 0.5 and 5 eV, but rises to 40 μm² per μm³ by 5 eV. The sphere's plasmon needs ε₁ near −3.5 and a small ε₂.", "From 4.93 eV to 6.72 eV, ε₁ is negative for one polarisation and positive for another, and that is the widest of several such stretches. But to count as hyperbolic it has to be larger in size than ε₂ in both, and no such range is 0.05 eV wide. Within that stretch it comes nearest at 6.16 eV, where ε is 0.20 + 8.8i along a, −1.0 + 9.5i along b and 1.0 + 9.4i along c.", "The remaining notes are on the crystal's structure and ground state.", "The crystal lies 8 meV per atom above another structure of this formula, one built by analogy with a form of Sm₂Ru₃Si₅, in space group P4/mnc."]}, "run_times": {"this_property": ["r²SCAN single point with independent-particle optics (20 atoms, 192 k-points, 96-point k-mesh for the optics, 238 bands, k·p interpolation between the k-points): 51 s on 16 vCPUs (AMD EPYC)."]}}